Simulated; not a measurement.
{"formula": "BaEuZnS3", "space_group": "Cmcm", "property": "Bader charges", "method": {"name": "r²SCAN+rVV10, with Bader's analysis of the density", "program": "our DFT code", "known_error": "In our tests on over 100 crystals, our DFT code's and VASP's mean charges of an element differed by 0.01 e in the median, and by about 0.3 e at most, in perchlorates, where our DFT code's match a calculation with all the electrons."}, "notes": ["A Bader charge is not an oxidation state: in a salt it's usually smaller, and in an alloy it also counts how the atoms share the space.", "Our own script averages the atoms' charges, and gives any maximum of the density on a bond between two like atoms of a non-metal or metalloid to those atoms.", "Electrons between the atoms, as in an electride, count as an atom's unless the density has a maximum there.", "The remaining notes are on the crystal's structure and ground state.", "r²SCAN can make the volume of a compound of divalent Eu 5% too small."], "caution": "The crystal's structure or ground state is in some doubt; see the notes after the results.", "values": {"mean_charges_e": {"Ba": 1.48, "Eu": 1.5, "Zn": 0.81, "S": -1.27}, "mean_basin_volumes_Å3": {"Ba": 27.0, "Eu": 18.9, "Zn": 13.2, "S": 30.7}}, "structure": {"cell": {"a": 4.116, "b": 13.557, "c": 10.85}, "sites": [["Ba", "4c", 0, 0.2558, 0.25], ["Eu", "4a", 0, 0, 0], ["Zn", "4c", 0, 0.5361, 0.25], ["S", "4c", 0, 0.9351, 0.25], ["S", "8f", 0, 0.3627, 0.5783]], "relaxed_in": "r²SCAN+rVV10", "starting_structure": "a calculated one from the Open Quantum Materials Database"}, "ground_state": {"method": "r²SCAN+rVV10", "program": "our DFT code", "energy_above_hull_meV_per_atom": 46, "magnetic_order": "antiferromagnetic", "kind_of_order_is_decided_in_this_method": false}, "notes_on_the_results": {"notes": ["The remaining notes are on the crystal's structure and ground state.", "The magnetic order is undecided, since the lowest states are too close to rank with confidence.", "r²SCAN puts europium's filled 4f states too high, which often closes a gap. In that functional the crystal's electrons nearly fill whole bands, so the real one may well be a semiconductor.", "r²SCAN+rVV10 can choose the wrong magnetic order in a metal."]}, "run_times": {"this_property": ["Our DFT code, r²SCAN+rVV10 single point with Bader charges (12 atoms, 288 k-points, spin-polarised): 39 s on 16 vCPUs (AMD EPYC)."]}}